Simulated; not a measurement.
{"formula": "Nb4AuC2S", "space_group": "P-6m2", "property": "electric field gradients and quadrupole couplings", "method": {"name": "r²SCAN", "program": "dft", "known_error": "These runs use's own PAW data, which differ from the ground state's."}, "notes": ["The gradients are for atoms at rest. Vzz is the tensor's principal value of largest size. A coupling is the size of eQVzz/h, for the isotope's tabulated quadrupole moment Q (Stone, IAEA, INDC(NDS)-0833, 2021). A site's number counts its element's sites in the structure's order.", "Spin–orbit coupling is left out, which can move the gradients at and beside Au. In our tests it moved some heavy elements' by next to nothing, and Bi's in Bi₂Se₃ by over half.", "At Nb1, Nb2, C and S, a coarser mesh of k-points may change the gradient by up to a quarter, or by 0.04 × 10²¹ V/m² where it is small."], "values": {"sites": {"Nb1": {"Vzz_1e21_V_per_m2": 0.96, "asymmetry": 0.0, "isotope": "93Nb", "quadrupole_coupling_size_MHz": 7.45, "highest_NQR_line_MHz": 1.24}, "Nb2": {"Vzz_1e21_V_per_m2": 2.76, "asymmetry": 0.0, "isotope": "93Nb", "quadrupole_coupling_size_MHz": 21.4, "highest_NQR_line_MHz": 3.56}, "Au": {"Vzz_1e21_V_per_m2": -32.8, "asymmetry": 0.0, "Vzz_axis": "along c", "isotope": "197Au", "quadrupole_coupling_size_MHz": 433, "highest_NQR_line_MHz": 217}, "C": {"Vzz_1e21_V_per_m2": 0.23, "asymmetry": 0.0}, "S": {"Vzz_1e21_V_per_m2": 3.7, "asymmetry": 0.0, "isotope": "33S", "quadrupole_coupling_size_MHz": 6.21, "highest_NQR_line_MHz": 3.1}}}, "structure": {"cell": {"a": 3.265, "c": 12.454}, "sites": [["Nb", "2g", 0, 0, 0.3585], ["Nb", "2h", "1/3", "2/3", 0.1771], ["Au", "1a", 0, 0, 0], ["C", "2i", "2/3", "1/3", 0.2631], ["S", "1d", "1/3", "2/3", 0.5]], "relaxed_in": "r²SCAN", "starting_structure": "a calculated one from the Open Quantum Materials Database"}, "ground_state": {"method": "r²SCAN", "program": "dft", "energy_above_hull_meV_per_atom": 0, "magnetic_order": "none"}, "notes_on_the_results": {"notes": ["By Löwdin's projections in the DFT code, Au's d orbitals hold 9.57 electrons, and dxy + dx²−y² − (dxz + dyz)/2 − dz² is +0.09, with z along the axis of Vzz. These counts move charge from anions to cations, so they compare only between sites with like neighbours, and to about 0.03 electron. A positive imbalance makes Vzz more positive, but uneven p orbitals, which aren't counted, often outweigh it.", "The gradient at Au is less sure than the known error says. Those of linear gold(I) were 11 to 38% too small, and those of square-planar gold(III) up to 1.9 mm/s off, most of all where the measured one is near zero."]}, "run_times": {"this_property": ["r²SCAN single point with electric field gradients (8 atoms, 4,375 k-points): 2.1 min on 4 vCPUs (Intel Xeon).", "r²SCAN single point with electric field gradients on a coarser k-mesh as a check (8 atoms, 1,805 k-points): 25 s on 4 vCPUs (Intel Xeon).", "r²SCAN single point (8 atoms, 900 k-points): 22 s on 4 vCPUs (AMD EPYC).", "Together these used 11 vCPU-minutes."]}}